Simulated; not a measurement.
{"formula": "InAl3P4", "space_group": "P-43m", "property": "a dopant's or impurity's charge states, levels and formation energy", "of": {"defect": "Sn on P's site"}, "series": ["Guests on P's site in InAl3P4 (P-43m)", "Sn on P's site in different crystals"], "results": {"r²SCAN": {"method": {"name": "r²SCAN supercell at one k-point, searched from several starting structures in PBEsol, corrected for its size, and set against HSE06's band edges, with the energies of the states that are stable or nearly so from a larger supercell of 96 atoms", "program": "VASP 6.6.1 for the supercells and the alignment of the band edges, and our DFT code for the host's permittivities, gap in HSE06 and competing phases, with our own scripts for the search, the relaxations and the size correction", "known_error": "As it's run here, 23 levels of single acceptors were 0.20 eV from measured ones on average, or 48% of their mean depth, and mostly too deep. It gave no value for 1 more, which may be the harder ones. The tests of the method as it's run here weren't blind: the calculation, and our rules for which values count, were refined after results on those cases had been seen, though nothing was fitted to them. With earlier builds and no larger supercell, a blind test missed our pass mark on 15 acceptors, whose depths were 0.20 eV from measured ones on average (75% of the mean depth), and mostly too large. Formation energies were checked only for 8 interstitial 3d metals in Si, and were 0.43 eV (16%) from measured ones on average, and mostly too low.", "formation_energies": "They are VASP's, all raised by 0.01 eV, which is our DFT code's difference from it on single points at a charge of −1, each with its own elements. That is because VASP's PAW files here are lighter."}, "values": {"host_band_gap_in_HSE06_eV": 2.4, "stable_charges": [2, 1, 0, -1], "transition_levels": [{"charges": "+2/+1", "above_valence_band_eV": 0.23, "below_conduction_band_eV": 2.17}, {"charges": "+1/0", "above_valence_band_eV": 0.55, "below_conduction_band_eV": 1.85}, {"charges": "0/-1", "above_valence_band_eV": 1.15, "below_conduction_band_eV": 1.25}], "formation_energy_with_fermi_level_at_valence_band_top_eV": {"+4": 2.3, "+3": 1.94, "+2": 1.55, "+1": 1.78, "0": 2.34, "-1": 3.48}, "formation_energy_with_fermi_level_in_mid_gap_eV": 2.28, "growth_for_these_energies": {"favours_the_defect": "most", "chemical_potentials_from_elements_at_0_K_eV": {"Sn": 0.0, "P": -0.76}, "in_equilibrium_with": ["the phases into which the crystal would decompose, in its place", "elemental In", "elemental Sn", "solid InP from the Materials Project"]}, "unpaired_electrons": {"+2": null, "+1": null, "0": 1, "-1": 0}, "capture_of_a_carrier": {"charge_before": 0, "captures": "electron", "zero_phonon_line_eV": 1.25, "relaxation_energy_eV": 0.28, "mean_phonon_energy_meV": 31, "huang_rhys_factor": 9.0, "classical_barrier_to_nonradiative_capture_eV": 0.83, "emission_peak_if_radiative_eV": 0.97, "emission_width_at_300_K_eV": 0.3}}, "bader_charges": {"method": "Bader's partition of r²SCAN's density in our DFT code, on VASP's structures and spins, in units of e. They are usually much smaller than formal charges.", "by_the_cell's_charge": {"+2": {"guest": -0.81, "atom_that_it_replaces": -1.89, "nearest_neighbours": [{"element": "In", "count": 1, "mean_charge": 0.87, "in_the_perfect_crystal": 0.95}, {"element": "Al", "count": 3, "mean_charge": 2.1, "in_the_perfect_crystal": 2.2}]}, "+1": {"guest": -1.27, "atom_that_it_replaces": -1.89, "nearest_neighbours": [{"element": "In", "count": 1, "mean_charge": 0.85, "in_the_perfect_crystal": 0.95}, {"element": "Al", "count": 3, "mean_charge": 2.11, "in_the_perfect_crystal": 2.2}]}, "0": {"guest": -1.48, "atom_that_it_replaces": -1.89, "nearest_neighbours": [{"element": "In", "count": 1, "mean_charge": 0.77, "in_the_perfect_crystal": 0.95}, {"element": "Al", "count": 3, "mean_charge": 2.1, "in_the_perfect_crystal": 2.2}]}, "−1": {"guest": -1.67, "atom_that_it_replaces": -1.89, "nearest_neighbours": [{"element": "In", "count": 1, "mean_charge": 0.67, "in_the_perfect_crystal": 0.95}, {"element": "Al", "count": 3, "mean_charge": 2.08, "in_the_perfect_crystal": 2.2}]}}}, "second_code": {"method": "Our DFT code repeated the stable states in r²SCAN as single points on VASP's structures and spins, with its own PAW files and its own energies of the elements. It then searched each for a lower electronic state, with the spin free and the atoms held. The structures, the band edges, any change in a larger supercell and any hydrogen-like estimate are taken from the first calculation, so those aren't checked.", "levels_above_valence_band": {"(+2/+1)": {"VASP_eV": 0.23, "dft_eV": 0.23, "difference_as_percent_of_the_gap": 0.0}, "(+1/0)": {"VASP_eV": 0.55, "dft_eV": 0.56, "difference_as_percent_of_the_gap": 0.1}, "(0/−1)": {"VASP_eV": 1.15, "dft_eV": 1.14, "difference_as_percent_of_the_gap": -0.3}}, "formation_energy_from_the_elements_in_mid_gap": {"VASP_eV": 3.03, "dft_eV": 3.04, "difference_as_percent": 0.2}, "search_by_charge": {"+2": "It found no state more than 0.05 eV lower.", "+1": "It found no state more than 0.05 eV lower.", "0": "It found no state more than 0.05 eV lower.", "−1": "It found no state more than 0.05 eV lower."}}, "g0w0": {"method": "Our DFT code ran G₀W₀ from r²SCAN, without spin–orbit coupling, on the host's own cell, with a k-mesh of 3×3×3, and on the defect's closed shells, with the supercell's 48 sites and one k-point. A closed shell's quasiparticle gives the level with the atoms held, and our own code corrects that for the cell's size, taking its charge as a point. VASP's energy of the relaxation that follows is added where an electron leaves, and subtracted where one arrives. A level that takes several electrons at once is the mean of its steps. These levels weren't converged in the cell's size or checked against measurements, and a d or f level can depend strongly on the functional from which G₀W₀ starts.", "host's_gap_eV": 2.68, "levels": {"(+2/+1)": {"r²SCAN's_level_as_percent_of_HSE06's_gap": 10, "doubt": "Our DFT code warned of this quasiparticle, or it mixes several of r²SCAN's orbitals.", "G₀W₀'s_level_above_its_valence_band_eV": 0.22, "as_percent_of_its_gap": 8, "steps": [{"from_charge": 1, "to_charge": 2, "G₀W₀'s_level_with_the_atoms_held_eV": -0.09, "r²SCAN's_relaxation_energy_eV": 0.24, "change_in_a_larger_supercell_eV": 0.07}]}, "(+1/0)": {"r²SCAN's_level_as_percent_of_HSE06's_gap": 23, "G₀W₀'s_level_above_its_valence_band_eV": 0.68, "as_percent_of_its_gap": 25, "steps": [{"from_charge": 1, "to_charge": 0, "G₀W₀'s_level_with_the_atoms_held_eV": 0.98, "r²SCAN's_relaxation_energy_eV": 0.3, "change_in_a_larger_supercell_eV": -0.01}]}, "(0/−1)": {"r²SCAN's_level_as_percent_of_HSE06's_gap": 48, "G₀W₀'s_level_above_its_valence_band_eV": 1.19, "as_percent_of_its_gap": 44, "steps": [{"from_charge": -1, "to_charge": 0, "G₀W₀'s_level_with_the_atoms_held_eV": 0.93, "r²SCAN's_relaxation_energy_eV": 0.25, "change_in_a_larger_supercell_eV": 0.01}]}}}}, "HSE06": {"method": {"name": "HSE06 supercell at one k-point, with the atoms relaxed from where r²SCAN left them after a search in PBEsol, and corrected for its size, with r²SCAN's changes of energy in a larger supercell of 96 atoms", "program": "Our DFT code, after the semilocal runs in VASP 6.6.1, with our own scripts for the search, the relaxations and the size correction", "known_error": "As it's run here, 22 levels of single acceptors were 0.12 eV from measured ones on average, or 29% of their mean depth. It gave no value for 2 more, which may be the harder ones. The tests of the method as it's run here weren't blind: the calculation, and our rules for which values count, were refined after results on those cases had been seen, though nothing was fitted to them."}, "values": {"host_band_gap_eV": 2.4, "stable_charges": [2, 1, 0, -1], "transition_levels": [{"charges": "+2/+1", "above_valence_band_eV": 0.14, "below_conduction_band_eV": 2.26}, {"charges": "+1/0", "above_valence_band_eV": 0.55, "below_conduction_band_eV": 1.86}, {"charges": "0/-1", "above_valence_band_eV": 1.07, "below_conduction_band_eV": 1.34}]}}, "DD-RSH-CAM": {"method": {"name": "DD-RSH-CAM supercell at one k-point, with the atoms relaxed from where r²SCAN left them after a search in PBEsol, and corrected for its size, with r²SCAN's changes of energy in a larger supercell of 96 atoms", "program": "Our DFT code, after the semilocal runs in VASP 6.6.1, with our own scripts for the search, the relaxations and the size correction", "known_error": "As it's run here, 20 levels of single acceptors were 0.53 eV from measured ones on average, or 122% of their mean depth, and mostly too deep. We count that as a miss. It gave no value for 4 more, which may be the harder ones. The tests of the method as it's run here weren't blind: the calculation, and our rules for which values count, were refined after results on those cases had been seen, though nothing was fitted to them."}, "values": {"host_band_gap_eV": 2.55, "stable_charges": [2, 1, 0, -1], "transition_levels": [{"charges": "+2/+1", "above_valence_band_eV": 0.25, "below_conduction_band_eV": 2.29}, {"charges": "+1/0", "above_valence_band_eV": 0.66, "below_conduction_band_eV": 1.89}, {"charges": "0/-1", "above_valence_band_eV": 1.19, "below_conduction_band_eV": 1.36}], "capture_of_a_carrier": {"charge_before": 0, "captures": "electron", "zero_phonon_line_eV": 1.36, "relaxation_energy_eV": 0.3, "mean_phonon_energy_meV": 31, "huang_rhys_factor": 9.9, "classical_barrier_to_nonradiative_capture_eV": 0.93, "emission_peak_if_radiative_eV": 1.06, "emission_width_at_300_K_eV": 0.31}}}}, "formation_energy_from_the_elements_in_mid_gap": {"about": "The guest comes from its element at 0 K, and any atom that it replaces returns to its own, so no compound limits their chemical potentials. The Fermi level is in the middle of HSE06's gap, and each method has its own lowest charge there. The elements have r²SCAN's structures and magnetic orders in each method, but for weak moments and moves worth under 0.05 eV, and any change that r²SCAN found in a larger supercell is added in each. Unless it's noted otherwise, the r²SCAN and rev-vdW-DF2 values are VASP's, shifted by our DFT code's difference from it on single points in r²SCAN. The HSE06 value comes from the same code and supercells as its levels, with no dispersion forces. The rev-vdW-DF2 value comes from single points in VASP on r²SCAN's structures and spins, at each charge within 0.5 eV of the lowest in r²SCAN. HSE06's and rev-vdW-DF2's formation energies haven't been checked against measurements.", "r²SCAN": {"program": "VASP, shifted towards our DFT code", "charge": -1, "energy_eV": 3.04}, "HSE06": {"program": "our DFT code", "charge": -1, "energy_eV": 2.98, "by_charge_with_fermi_level_at_valence_band_top_eV": {"+2": 2.43, "+1": 2.57, "0": 3.11, "−1": 4.18}}, "rev-vdW-DF2": {"program": "VASP, shifted towards our DFT code", "charge": -1, "energy_eV": 2.76}, "agreement": {"on_the_sign": "they agree", "spread_eV": 0.28, "spread_as_percent_of_the_mean_size": 10}}, "explaining_quantities": {"about": "These are for the first supercell, and the charges that came out stable, except those whose energy is only an estimate. Each functional relaxes from the last one's structure, and stops once it's predicted to gain under 8 meV more (16 in r²SCAN, after its first step), so distances may be a few hundredths of an Å off its own minimum, or still the last one's. One k-point can split bonds that should be equal, by as much as 6% for a soft centre in a narrow gap, and so a splitting of that size doesn't show a real distortion. A guest's move off its site may be false too. Orbitals are Kohn–Sham ones at the supercell's one k-point, which misses the band edges, and count from that functional's own valence-band top with no correction for the cell's charge, so they aren't transition levels. The nearest atoms needn't all be bonded.", "host_band_edges_on_r²SCAN's_structure_with_the_mean_potentials_aligned": {"r²SCAN": {"valence_band_top_eV": 0.0, "conduction_band_bottom_eV": 2.06}, "HSE06": {"valence_band_top_eV": -0.28, "conduction_band_bottom_eV": 2.12}}, "host_static_permittivity_in_r²SCAN_principal_values": [10.2, 10.2, 10.2], "r²SCAN": {"moments_and_shares": "within VASP's atomic spheres", "nearest_atoms_of_the_replaced_atom_Å": {"Al": [2.38, 2.38, 2.38], "In": [2.52]}, "by_charge": {"+2": {"is_settled": false, "nearest_atoms_Å": {"Al": [2.63, 2.64, 2.74], "In": [3.21]}, "guest_off_its_site_Å": 0.32, "largest_move_of_a_host_atom_Å": 0.42, "the_cell's_moment_μB": 1, "moment_on_the_guest_μB": 0.23, "highest_filled_orbital": {"eV": 0.01, "percent_on_the_guest": 37}, "lowest_empty_orbital": {"eV": 0.49, "percent_on_the_guest": 43}}, "+1": {"is_settled": false, "nearest_atoms_Å": {"Al": [2.58, 2.58, 2.6], "In": [3.1]}, "guest_off_its_site_Å": 0.21, "largest_move_of_a_host_atom_Å": 0.37, "the_cell's_moment_μB": 0, "highest_filled_orbital": {"eV": 0.13, "percent_on_the_guest": 38}, "lowest_empty_orbital": {"eV": 0.68, "percent_on_the_guest": 38}}, "0": {"nearest_atoms_Å": {"Al": [2.57, 2.57, 2.58], "In": [2.83]}, "guest_off_its_site_Å": 0.09, "largest_move_of_a_host_atom_Å": 0.22, "the_cell's_moment_μB": 1, "moment_on_the_guest_μB": 0.22, "highest_filled_orbital": {"eV": 0.28, "percent_on_the_guest": 40}, "lowest_empty_orbital": {"eV": 0.9, "percent_on_the_guest": 36}}, "-1": {"no_atom_moved_in_this_functional": true, "nearest_atoms_Å": {"Al": [2.55, 2.56, 2.56], "In": [2.64]}, "guest_off_its_site_Å": 0.03, "largest_move_of_a_host_atom_Å": 0.19, "the_cell's_moment_μB": 0, "highest_filled_orbital": {"eV": 0.6, "percent_on_the_guest": 35}, "lowest_empty_orbital": {"eV": 2.48, "percent_on_the_guest": 2}}}}, "HSE06": {"moments_and_shares": "Hirshfeld's and Voronoi's, in our DFT code", "nearest_atoms_of_the_replaced_atom_Å": {"Al": [2.38, 2.38, 2.38], "In": [2.52]}, "by_charge": {"+2": {"nearest_atoms_Å": {"Al": [2.64, 2.65, 2.76], "In": [3.31]}, "guest_off_its_site_Å": 0.35, "largest_move_of_a_host_atom_Å": 0.44, "the_cell's_moment_μB": 1, "moment_on_the_guest_μB": 0.36, "highest_filled_orbital": {"eV": 0.04, "percent_on_the_guest": 25}, "lowest_empty_orbital": {"eV": 0.89, "percent_on_the_guest": 31}}, "+1": {"nearest_atoms_Å": {"Al": [2.6, 2.6, 2.61], "In": [3.19]}, "guest_off_its_site_Å": 0.24, "largest_move_of_a_host_atom_Å": 0.43, "the_cell's_moment_μB": 0, "highest_filled_orbital": {"eV": 0.16, "percent_on_the_guest": 26}, "lowest_empty_orbital": {"eV": 1.2, "percent_on_the_guest": 31}}, "0": {"nearest_atoms_Å": {"Al": [2.57, 2.58, 2.59], "In": [2.86]}, "guest_off_its_site_Å": 0.1, "largest_move_of_a_host_atom_Å": 0.24, "the_cell's_moment_μB": 1, "moment_on_the_guest_μB": 0.33, "highest_filled_orbital": {"eV": 0.34, "percent_on_the_guest": 26}, "lowest_empty_orbital": {"eV": 1.33, "percent_on_the_guest": 29}}, "-1": {"nearest_atoms_Å": {"Al": [2.54, 2.54, 2.54], "In": [2.68]}, "guest_off_its_site_Å": 0.05, "largest_move_of_a_host_atom_Å": 0.17, "the_cell's_moment_μB": 0, "highest_filled_orbital": {"eV": 0.63, "percent_on_the_guest": 26}, "lowest_empty_orbital": {"eV": 2.85, "percent_on_the_guest": 1}}}}, "DD-RSH-CAM": {"moments_and_shares": "Hirshfeld's and Voronoi's, in our DFT code", "nearest_atoms_of_the_replaced_atom_Å": {"Al": [2.38, 2.38, 2.38], "In": [2.52]}, "by_charge": {"+2": {"nearest_atoms_Å": {"Al": [2.64, 2.66, 2.76], "In": [3.3]}, "guest_off_its_site_Å": 0.35, "largest_move_of_a_host_atom_Å": 0.44, "the_cell's_moment_μB": 1, "moment_on_the_guest_μB": 0.35, "highest_filled_orbital": {"eV": 0.07, "percent_on_the_guest": 26}, "lowest_empty_orbital": {"eV": 1.08, "percent_on_the_guest": 31}}, "+1": {"nearest_atoms_Å": {"Al": [2.61, 2.61, 2.62], "In": [3.18]}, "guest_off_its_site_Å": 0.24, "largest_move_of_a_host_atom_Å": 0.42, "the_cell's_moment_μB": 0, "highest_filled_orbital": {"eV": 0.19, "percent_on_the_guest": 26}, "lowest_empty_orbital": {"eV": 1.39, "percent_on_the_guest": 30}}, "0": {"nearest_atoms_Å": {"Al": [2.58, 2.59, 2.59], "In": [2.84]}, "guest_off_its_site_Å": 0.1, "largest_move_of_a_host_atom_Å": 0.24, "the_cell's_moment_μB": 1, "moment_on_the_guest_μB": 0.33, "highest_filled_orbital": {"eV": 0.35, "percent_on_the_guest": 26}, "lowest_empty_orbital": {"eV": 1.5, "percent_on_the_guest": 29}}, "-1": {"nearest_atoms_Å": {"Al": [2.55, 2.55, 2.55], "In": [2.69]}, "guest_off_its_site_Å": 0.05, "largest_move_of_a_host_atom_Å": 0.19, "the_cell's_moment_μB": 0, "highest_filled_orbital": {"eV": 0.67, "percent_on_the_guest": 27}, "lowest_empty_orbital": {"eV": 3.0, "percent_on_the_guest": 1}}}}}, "structure": {"host": {"relaxed_in": "r²SCAN", "relaxed_by": "our DFT code", "cell": {"a": 5.579}, "sites": [["In", "1a", 0, 0, 0], ["Al", "3c", 0, 0.5, 0.5], ["P", "4e", 0.261, 0.261, 0.261]], "starting_structure": "an ordered model of a disordered alloy, made by putting other elements into a structure from the Materials Project or the Crystallography Open Database and relaxing it with the learned potential PET-OMat"}, "defect_in_r²SCAN": {"supercell_vectors_Å": [[-5.579, -5.579, 5.579], [-5.579, 5.579, 5.579], [-5.579, 0.0, -11.159]], "the_16_nearest_atoms_from_the_guest_by_charge_Å": {"+2, not settled": [["Al", -1.92, 1.24, 1.3], ["Al", 1.38, 1.27, -1.86], ["Al", 1.4, -1.94, 1.33], ["In", -1.89, -1.84, -1.83], ["P", -0.18, 2.44, 2.44], ["P", 2.48, -0.17, 2.45], ["P", 2.55, 2.51, -0.2], ["P", -0.19, 2.48, -3.12], ["P", -3.16, 2.53, -0.2], ["P", -0.17, -3.17, 2.53], ["P", -3.18, -0.23, 2.57], ["P", 2.58, -0.23, -3.18], ["P", 2.59, -3.19, -0.22], ["Al", 1.17, 3.93, 1.13], ["Al", 1.15, 1.15, 3.94], ["Al", 3.99, 1.15, 1.12]], "+1, not settled": [["Al", 1.33, 1.37, -1.74], ["Al", 1.31, -1.8, 1.3], ["Al", -1.85, 1.32, 1.28], ["In", -1.85, -1.77, -1.74], ["P", -0.15, 2.53, 2.51], ["P", 2.53, -0.12, 2.53], ["P", 2.59, 2.61, -0.14], ["P", 2.58, -0.11, -3.07], ["P", -0.15, 2.62, -3.09], ["P", -3.11, -0.12, 2.61], ["P", -0.11, -3.11, 2.62], ["P", 2.62, -3.11, -0.13], ["P", -3.15, 2.65, -0.13], ["P", -0.09, -3.0, -3.0], ["P", -3.07, -0.05, -3.02], ["P", -3.09, -3.05, -0.04]], "0": [["Al", 1.37, 1.4, -1.66], ["Al", 1.37, -1.68, 1.38], ["Al", -1.71, 1.38, 1.36], ["In", -1.67, -1.62, -1.61], ["P", -0.08, 2.63, 2.62], ["P", 2.62, -0.06, 2.64], ["P", 2.64, 2.66, -0.07], ["P", 2.65, -0.05, -3.0], ["P", -3.03, -0.05, 2.66], ["P", 2.67, -3.03, -0.05], ["P", -0.08, 2.68, -3.02], ["P", -0.05, -3.03, 2.68], ["P", -3.06, 2.69, -0.06], ["P", -0.04, -2.96, -2.96], ["P", -3.01, -0.01, -2.98], ["P", -3.01, -2.98, -0.01]], "-1": [["Al", -1.58, 1.43, 1.4], ["Al", 1.4, -1.6, 1.41], ["Al", 1.4, 1.43, -1.59], ["In", -1.52, -1.52, -1.53], ["P", 2.68, -0.03, 2.69], ["P", 2.7, 2.71, -0.04], ["P", -0.04, 2.71, 2.7], ["P", -2.98, -0.01, 2.67], ["P", 2.69, -0.01, -2.97], ["P", 2.7, -2.99, -0.01], ["P", -2.99, 2.71, -0.02], ["P", -0.01, -3.0, 2.7], ["P", -0.01, 2.72, -3.0], ["P", -2.96, -2.96, -0.04], ["P", -0.03, -2.97, -2.97], ["P", -2.96, -0.02, -2.98]]}}}, "notes": {"on all the methods": ["Charges from +5 to −1 were calculated, in a supercell of 48 atoms whose images lie 9.7 Å apart. There, at one mean-value k-point, away from Γ, VASP relaxed 73 defect structures with PBEsol, and then, with r²SCAN, the best at each charge that the defect held. A relaxation stops, often at its first step in the second functional, once it is predicted to gain under 4 meV more in the first or 8 meV in the second (16 after its first step), and that gain is counted. One that runs out of steps may have up to 50 meV left. The size correction (after Kumagai and Oba) uses a static permittivity of 10.2. Of the structures in PBEsol, 28 began from random distortions, at charges of +3, +2, +1, 0 and −1. Where PBEsol left other forms near the best there, the lowest few were relaxed in r²SCAN too. Last, eleven in PBEsol began from the best structure of a nearby charge. That stage found no clearly lower state that is counted.", "Only the nearest neighbours are listed, so longer bonds may be left out.", "Every value leaves out spin–orbit coupling, which in r²SCAN narrows the host's gap by 0.04 eV (2%).", "The host was relaxed with its symmetry kept. On a coarser k-mesh that both codes took, VASP's gap with the supercell's PAW files differs from our DFT code's in HSE06 by +0.001 eV (+0.1%), and in DD-RSH-CAM by +0.004 eV (+0.1%).", "DD-RSH-CAM's share of exact exchange comes from the electronic permittivity in r²SCAN, and wasn't made self-consistent. Fitted to the screening in the random-phase approximation on r²SCAN's bands, its inverse range is 1.23 Å⁻¹.", "The search can still miss a lower structure. In 91 settled defects of a random sample, twelve further random starting structures at each charge that they held lowered the least energy at some Fermi level by over 0.1 eV in 11, in r²SCAN's first supercell. The median of those falls was 0.4 eV (17% of the gap), and the largest 1.9 eV. Counting unstable charges too, 27 of 424 states fell by over 0.1 eV. This record's values include no such further random structures.", "To scale any error here, 0.1 eV is 4.2% of this crystal's gap in HSE06. The tests and other runs of ours that the methods' notes cite mostly used earlier builds of the programs."], "on r²SCAN": ["Aligned by the mean electrostatic potential, HSE06's valence-band top lies 0.28 eV below r²SCAN's, and its conduction-band bottom 0.06 eV above r²SCAN's, whose gap is 2.06 eV with the supercell's settings. Unless it is said below, a deep level stays put while those edges move, so its depth changes by that edge's shift.", "With r²SCAN, VASP also relaxed the states that are stable or nearly so in a larger supercell, of 96 atoms whose images lie 13.7 Å apart, and corrected them likewise. That changed their energies by +0.12 eV at +3, −0.05 eV at +2, +0.02 eV at +1, +0.01 eV at 0, −0.01 eV at 0 with the hole trapped and +0.02 eV at −1. The results include those changes, while the structures and the relaxation that follows a capture are the first cell's. Any other charge takes the change of the nearest one that was repeated without a trapped carrier. Counting from the valence-band top, the first cell alone gave (+2/+1) at 0.16 eV; (+1/0) at 0.56 eV; (0/−1) at 1.14 eV.", "At a charge of −1, it has 3 Al at 2.56 Å and 1 In at 2.64 Å, where P had 3 Al at 2.38 Å and 1 In at 2.52 Å. At a charge of 0, with one unpaired electron and 60% of the atoms' spin on one Sn and one In, it has 3 Al at 2.57 Å and 1 In at 2.83 Å, where P had 3 Al at 2.38 Å and 1 In at 2.52 Å. At a charge of +1, it has 3 Al at 2.59 Å and 1 In at 3.10 Å, where P had 3 Al at 2.38 Å and 1 In at 2.52 Å. At a charge of +2, with one unpaired electron and 45% of the atoms' spin on one Sn, it has 3 Al at 2.63 to 2.74 Å and 1 In at 3.21 Å, where P had 3 Al at 2.38 Å and 1 In at 2.52 Å, and lies 0.3 Å off the site.", "At a charge of +3 it or the atoms near it can rearrange, but the best such structure that was found misses being stable by 0.39 eV where it comes nearest: it has 3 Al at 2.67 to 2.96 Å and 2 P at 2.91 to 2.98 Å, where P had 3 Al at 2.38 Å and 1 In at 2.52 Å (of which 1 In is now 3.53 Å away), and lies 0.8 Å off the site, and one Al atom has moved 0.7 Å away from the defect's site.", "These energies put the crystal 12 meV per atom above its competing phases of other formulas, which is within the functional's error, so it is taken as level with them, which narrows the chemical potentials' range or fixes them.", "At a charge of 0 the defect can capture an electron from the conduction-band bottom, which frees 1.25 eV. The atoms then move, by 2.0 amu^½ Å in mass-weighted distance, and give 0.28 eV to phonons, so the emission peaks at 0.97 eV. Of that relaxation, 0.05 eV is the correction for the cell's size, mostly for the ions' polarisation beyond it. The motion and its forces are only those within the cell. By the forces that set off that motion, the phonons' mean energy is 31 meV, and so the Huang–Rhys factor is 9.0. That makes the band 0.22 eV wide at half its height in the cold, and 0.30 eV at 300 K. The two states' parabolas cross 0.83 eV up, which is the classical barrier to capture without light. Any error in HSE06's gap passes into these energies. Stiff modes rule the phonons' mean energy, so the Huang–Rhys factor is a lower bound. In our tests of an earlier version of this method in GaN, emission peaks were 0.15 to 0.9 eV too low, or 4 to 26% of its gap.", "The spin isn't settled, since in the first supercell, with three unpaired electrons the charge of +2 lies only about 0.11 eV higher than with one; and with two unpaired electrons the charge of +1 lies only about 0.02 eV higher than with none. That near the valence-band top, and at so high a charge, (+2/+1) may not lie in the gap at all, given the error of the correction for the cell's size.", "With the Fermi level at the valence-band top, the formation energy is 2.79 eV at a charge of +5. By these runs that charge is never stable, and in a larger cell the defect may not keep it.", "At a charge of +4, where it isn't stable, the last carriers may be the band's own, which only so small a cell holds near the defect. The size correction reaches 2.8 eV in the first supercell, so the energy at a charge of +4 and +3 is less sure. The level (+2/+1) lies inside r²SCAN's own valence band, and would leave the gap if it moved with that edge to HSE06's. HSE06 often makes so wide a gap too narrow, by a few tenths of an eV or, in the widest, by over 2 eV, so levels may lie further from one edge or both than is given, and one just inside the true gap may be missed. The edges' error also passes into the formation energies of charged states, and of those with a shallow or localised carrier.", "The chemical potentials rest on energies at 0 K in r²SCAN, by our DFT code, of the elements, the host and any competing phases, each relaxed within its symmetry and searched for lower magnetic states in small cells. Those phases were picked from lists of known and predicted crystals by earlier calculations and learned potentials' estimates, so one may have been missed. Unmeasured cells that seem to be only the host with a little of the guest weren't counted."], "on HSE06": ["Our DFT code then relaxed the perfect cell and eleven of the defect's structures in HSE06, on the same lattice. The perfect cell's atoms moved by up to 0.01 Å, which gained 0.00 eV, and the defect's structures were given the same moves beforehand. The valence-band top and the gap of 2.40 eV are HSE06's by our DFT code for the crystal's own cell, whose atoms were relaxed likewise, but on a k-mesh and with its symmetry kept. That hardly changed the gap.", "At each structure's end our DFT code searched for a lower electronic state, with the net spin free. The atoms were held in that search, so it can miss a state that is lower only once they have moved. For the states that count it found none more than 0.03 eV lower.", "With r²SCAN, VASP also relaxed the states that are stable or nearly so in a larger supercell, of 96 atoms whose images lie 13.7 Å apart, and corrected them likewise. That changed their energies by +0.12 eV at +3, −0.05 eV at +2, +0.02 eV at +1, +0.01 eV at 0 and +0.02 eV at −1. HSE06 wasn't run in that cell, and its energies at those charges are given the same changes. Any other charge takes the change of the nearest one that was repeated without a trapped carrier. Where its own hole is spread and not trapped, that state takes the change of the one without it.", "Counting from the valence-band top, the study from r²SCAN's energies, in the same gap, has (+2/+1) at 0.23 eV; (+1/0) at 0.55 eV; (0/−1) at 1.15 eV.", "At a charge of −1, it has 3 Al at 2.54 Å and 1 In at 2.68 Å, where P had 3 Al at 2.38 Å and 1 In at 2.52 Å. At a charge of 0, with one unpaired electron and 54% of the atoms' spin on one Sn and one In, it has 3 Al at 2.58 Å and 1 In at 2.86 Å, where P had 3 Al at 2.38 Å and 1 In at 2.52 Å. At a charge of +1, it has 3 Al at 2.60 Å and 1 In at 3.19 Å, where P had 3 Al at 2.38 Å and 1 In at 2.52 Å. At a charge of +2, with one unpaired electron and 36% of the atoms' spin on one Sn, it has 3 Al at 2.64 to 2.76 Å and 1 In at 3.31 Å, where P had 3 Al at 2.38 Å and 1 In at 2.52 Å, and lies 0.4 Å off the site.", "At a charge of +3 it can rearrange, but the best such structure that was found misses being stable by 0.30 eV where it comes nearest: it has 3 Al at 2.68 to 2.98 Å and 2 P at 2.89 to 2.94 Å, where P had 3 Al at 2.38 Å and 1 In at 2.52 Å (of which 1 In is now 3.63 Å away), and lies 0.8 Å off the site, and one Al atom has moved 0.7 Å away from the defect's site.", "The defect's own relaxation in HSE06 gained 0.01 eV at +5, 0.02 eV at +4, 0.02 eV at +3, 0.02 eV at +2, 0.02 eV at +1, 0.01 eV at 0 and 0.01 eV at −1.", "The atoms then move, by 2.1 amu^½ Å in mass-weighted distance, and give 0.34 eV to phonons, so the emission peaks at 1.00 eV. Of that relaxation, 0.06 eV is the correction for the cell's size, mostly for the ions' polarisation beyond it. The motion and its forces are only those within the cell. By the forces that set off that motion, the phonons' mean energy is 29 meV, and so the Huang–Rhys factor is 11. That makes the band 0.24 eV wide at half its height in the cold, and 0.33 eV at 300 K. The two states' parabolas cross 0.74 eV up, which is the classical barrier to capture without light. Any error in HSE06's gap passes into these energies. Stiff modes rule the phonons' mean energy, so the Huang–Rhys factor is a lower bound. This hybrid's light, as it's calculated here, wasn't checked against measurement.", "That near the valence-band top, and at so high a charge, (+2/+1) may not lie in the gap at all, given the error of the correction for the cell's size.", "HSE06 often makes so wide a gap too narrow, by a few tenths of an eV or, in the widest, by over 2 eV, so levels may lie further from one edge or both than is given, and one just inside the true gap may be missed."], "on DD-RSH-CAM": ["Our DFT code then relaxed the perfect cell and eleven of the defect's structures in DD-RSH-CAM, on the same lattice. The perfect cell's atoms hardly moved. The valence-band top and the gap of 2.55 eV are DD-RSH-CAM's by our DFT code for the crystal's own cell, whose atoms were relaxed likewise, but on a k-mesh and with its symmetry kept. That hardly changed the gap. DD-RSH-CAM's share of exact exchange falls from 100% at short range to 13% at long range, which is the inverse of the crystal's electronic permittivity, and is half way between at 0.4 Å.", "At each structure's end our DFT code searched for a lower electronic state, with the net spin free. The atoms were held in that search, so it can miss a state that is lower only once they have moved. For the states that count it found none more than 0.03 eV lower.", "With r²SCAN, VASP also relaxed the states that are stable or nearly so in a larger supercell, of 96 atoms whose images lie 13.7 Å apart, and corrected them likewise. That changed their energies by +0.12 eV at +3, −0.05 eV at +2, +0.02 eV at +1, +0.01 eV at 0 and +0.02 eV at −1. DD-RSH-CAM wasn't run in that cell, and its energies at those charges are given the same changes. Any other charge takes the change of the nearest one that was repeated without a trapped carrier. Where its own hole is spread and not trapped, that state takes the change of the one without it.", "As the Fermi level rises through the gap, the defect's charge goes from +2 to +1, then 0, then −1. (+2/+1) lies 0.25 eV above the valence-band top and 2.29 eV below the conduction-band bottom. (+1/0) lies 0.66 eV above the valence-band top and 1.89 eV below the conduction-band bottom. (0/−1) lies 1.19 eV above the valence-band top and 1.36 eV below the conduction-band bottom.", "Counting from the valence-band top, the study from r²SCAN's energies, in HSE06's gap of 2.4 eV, has (+2/+1) at 0.23 eV; (+1/0) at 0.55 eV; (0/−1) at 1.15 eV. That puts (+2/+1) 2.17 eV, (+1/0) 1.85 eV and (0/−1) 1.25 eV below HSE06's conduction-band bottom.", "At a charge of −1, it has 3 Al at 2.55 Å and 1 In at 2.69 Å, where P had 3 Al at 2.38 Å and 1 In at 2.52 Å. At a charge of 0, with one unpaired electron and 53% of the atoms' spin on one Sn and one In, it has 3 Al at 2.59 Å and 1 In at 2.84 Å, where P had 3 Al at 2.38 Å and 1 In at 2.52 Å. At a charge of +1, it has 3 Al at 2.61 Å and 1 In at 3.18 Å, where P had 3 Al at 2.38 Å and 1 In at 2.52 Å. At a charge of +2, with one unpaired electron and 35% of the atoms' spin on one Sn, it has 3 Al at 2.64 to 2.76 Å and 1 In at 3.30 Å, where P had 3 Al at 2.38 Å and 1 In at 2.52 Å, and lies 0.4 Å off the site.", "At a charge of +3 it can rearrange, but the best such structure that was found misses being stable by 0.19 eV where it comes nearest: it has 3 Al at 2.69 to 2.98 Å and 2 P at 2.88 to 2.94 Å, where P had 3 Al at 2.38 Å and 1 In at 2.52 Å (of which 1 In is now 3.60 Å away), and lies 0.8 Å off the site, and one Al atom has moved 0.7 Å away from the defect's site.", "The defect's own relaxation in DD-RSH-CAM gained 0.01 eV at +5, 0.01 eV at +4, 0.01 eV at +3, 0.01 eV at +2, 0.02 eV at +1, 0.01 eV at 0 and 0.01 eV at −1.", "At a charge of 0 the defect can capture an electron from the conduction-band bottom, which frees 1.36 eV. The atoms then move, by 1.9 amu^½ Å in mass-weighted distance, and give 0.30 eV to phonons, so the emission peaks at 1.06 eV. Of that relaxation, 0.05 eV is the correction for the cell's size, mostly for the ions' polarisation beyond it. The motion and its forces are only those within the cell. By the forces that set off that motion, the phonons' mean energy is 31 meV, and so the Huang–Rhys factor is 9.9. That makes the band 0.23 eV wide at half its height in the cold, and 0.31 eV at 300 K. The two states' parabolas cross 0.93 eV up, which is the classical barrier to capture without light. Any error in DD-RSH-CAM's gap passes into these energies. Stiff modes rule the phonons' mean energy, so the Huang–Rhys factor is a lower bound. This hybrid's light, as it's calculated here, wasn't checked against measurement.", "That near the valence-band top, and at so high a charge, (+2/+1) may not lie in the gap at all, given the error of the correction for the cell's size."]}, "run_times": ["HSE06 single point, with a search for lower states, in our DFT code, 2 runs (48 atoms): 25 to 54 s each on 8 vCPUs (AMD EPYC).", "HSE06 relaxation, with a search for lower states, in our DFT code, 12 runs (48 atoms): 34 to 414 s each on 8 vCPUs (AMD EPYC, Intel Xeon).", "HSE06 band edges of the host in our DFT code, 2 runs (8 atoms): 5 to 9 s each on 16 vCPUs (AMD EPYC).", "HSE06 relaxation of the host's own cell in our DFT code (8 atoms): 13 s on 8 vCPUs (AMD EPYC).", "DD-RSH-CAM single point, with a search for lower states, in our DFT code, 2 runs (48 atoms): 67 to 71 s each on 8 vCPUs (AMD EPYC, Intel Xeon).", "DD-RSH-CAM relaxation, with a search for lower states, in our DFT code, 12 runs (48 atoms): 33 to 518 s each on 8 vCPUs (AMD EPYC, Intel Xeon).", "DD-RSH-CAM band edges of the host in our DFT code, 2 runs (8 atoms): 6 to 10 s each on 16 vCPUs (AMD EPYC).", "DD-RSH-CAM relaxation of the host's own cell in our DFT code (8 atoms): 36 s on 8 vCPUs (Intel Xeon).", "HSE06 single point of a reference in our DFT code, 2 runs (2 to 4 atoms): 9 to 12 s each on 8 vCPUs (AMD EPYC).", "r²SCAN single point, with a search for lower states, in our DFT code, 5 runs (48 atoms): 22 to 84 s each on 8 vCPUs (AMD EPYC, Intel Xeon).", "r²SCAN single point of a reference in our DFT code, 2 runs (2 to 4 atoms): 3 to 5 s each on 8 vCPUs (AMD EPYC).", "G₀W₀ of the host in our DFT code (8 atoms): 8 s on 16 vCPUs (Intel Xeon).", "G₀W₀ of a doped supercell in our DFT code, 2 runs (48 atoms): 52 s each on 16 vCPUs (Intel Xeon)."]}